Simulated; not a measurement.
{"formula": "SiC", "space_group": "P6_3mc", "property": "phonon spectrum", "method": {"name": "harmonic phonons by finite displacements in r²SCAN", "program": "Our DFT code for the forces and phonopy 4.13 for the interpolation, with our own scripts for the force constants and sums", "known_error": "In our tests of r²SCAN on insulators without moments, the highest optical frequency at Γ, without any longitudinal shift, was typically 1.3% from the measured one (91 crystals) and the entropy at 298 K 1.2% (62), with nine in ten within about 6 and 4%, but one soft polar mode was 30% too low."}, "notes": ["The force constants are from frozen waves at 8 distinct wavevectors, on a superlattice that is at least 10 Å across.", "The LO–TO splitting is from Born charges and ε∞ found by perturbation theory in our DFT code with r²SCAN.", "The optical frequencies at Γ are without the shift of the longitudinal modes.", "The sums over the modes are given whether or not the crystal survives to each temperature, and leave out anharmonicity and thermal expansion.", "An instability between the calculated wavevectors could be missed, as could a weak one to a uniform strain.", "The Debye temperature is that of a Debye spectrum with the same mean frequency, and can lie far from the usual one, which rests on the sound waves.", "The dispersion's lines are in the reciprocal axes of the conventional cell, and run from Γ up to the wave that doubles the primitive cell. A point with * is interpolated, which is least sure for the lowest branches, and can make a real mode imaginary. At ζ = 0 the longitudinal modes have their shift for that direction.", "The remaining notes are on the crystal's structure and ground state.", "A crystal with this formula and space group has been made, but this one began from another, predicted structure, and needn't have the same arrangement of atoms.", "The gap in r²SCAN is typically 20 to 30% too narrow, by our tests."], "caution": "The crystal's structure or ground state is in some doubt; see the notes after the results.", "structure": {"cell": {"a": 3.078, "c": 10.076}, "sites": [["Si", "2a", 0, 0, 0], ["Si", "2b", "1/3", "2/3", 0.25], ["C", "2a", 0, 0, 0.1874], ["C", "2b", "1/3", "2/3", 0.4381]], "relaxed_in": "r²SCAN", "starting_structure": "a calculated one from the Alexandria database"}, "values": {"has_imaginary_modes": false, "highest_frequency_cm-1": 978, "optical_frequencies_at_gamma_cm-1": [200, 200, 207, 207, 271, 271, 404, 412, 613, 769, 769, 779, 779, 786, 788, 788, 801, 801, 845, 920, 929], "highest_longitudinal_frequency_at_gamma_cm-1": 978, "frequencies_at_zone_boundary_cm-1": {"A": [115, 115, 115, 115, 217, 217, 255, 255, 255, 255, 552, 552, 773, 773, 773, 773, 796, 796, 796, 796, 875, 875, 959, 959], "M": [271, 299, 335, 336, 339, 377, 412, 427, 552, 557, 619, 633, 762, 762, 764, 765, 770, 774, 781, 798, 838, 842, 861, 864], "L": [295, 295, 332, 332, 367, 367, 399, 399, 585, 585, 601, 601, 764, 764, 766, 766, 772, 772, 786, 786, 849, 849, 856, 856]}, "dispersion_cm-1": {"(ζ, 0, 0)": {"ζ = 0": [0, 0, 0, 200, 200, 207, 207, 271, 271, 404, 412, 613, 769, 769, 779, 779, 786, 788, 788, 801, 845, 920, 929, 978], "ζ = 1/8*": [109, 127, 190, 236, 243, 268, 272, 299, 329, 405, 410, 593, 770, 773, 779, 782, 783, 787, 791, 801, 849, 915, 922, 968], "ζ = 1/4*": [213, 218, 294, 300, 330, 337, 345, 356, 436, 464, 466, 552, 767, 769, 773, 777, 780, 782, 791, 796, 859, 900, 904, 939], "ζ = 3/8*": [261, 282, 328, 331, 335, 367, 371, 463, 481, 552, 570, 583, 758, 764, 765, 770, 774, 776, 783, 792, 856, 868, 873, 897], "ζ = 1/2": [271, 299, 335, 336, 339, 377, 412, 427, 552, 557, 619, 633, 762, 762, 764, 765, 770, 774, 781, 798, 838, 842, 861, 864]}, "(ζ, ζ, 0)": {"ζ = 0": [0, 0, 0, 200, 200, 207, 207, 271, 271, 404, 412, 613, 769, 769, 779, 779, 786, 788, 788, 801, 845, 920, 929, 978], "ζ = 1/6": [246, 270, 326, 327, 333, 336, 381, 390, 450, 482, 485, 540, 761, 761, 769, 775, 776, 784, 792, 800, 862, 895, 899, 927], "ζ = 1/4*": [320, 335, 346, 368, 393, 408, 445, 460, 493, 541, 556, 568, 745, 748, 761, 764, 770, 771, 804, 805, 859, 862, 867, 882], "ζ = 1/3": [318, 363, 363, 408, 440, 440, 479, 479, 501, 547, 547, 580, 742, 746, 756, 756, 768, 768, 806, 820, 847, 847, 862, 862], "ζ = 1/2": [271, 299, 335, 336, 339, 377, 412, 427, 552, 557, 619, 633, 762, 762, 764, 765, 770, 774, 781, 798, 838, 842, 861, 864]}, "(0, 0, ζ)": {"ζ = 0": [0, 0, 0, 200, 200, 207, 207, 271, 271, 404, 412, 614, 769, 769, 779, 779, 788, 788, 801, 801, 845, 920, 929, 971], "ζ = 1/8*": [30, 30, 55, 185, 185, 220, 220, 270, 270, 364, 450, 609, 769, 769, 778, 778, 789, 789, 800, 800, 847, 912, 936, 970], "ζ = 1/4*": [60, 60, 110, 164, 164, 234, 234, 267, 267, 317, 488, 597, 770, 770, 777, 777, 791, 791, 799, 799, 854, 901, 945, 968], "ζ = 3/8*": [88, 88, 141, 141, 164, 246, 246, 262, 262, 268, 522, 577, 771, 771, 775, 775, 793, 793, 798, 798, 864, 888, 953, 965], "ζ = 1/2": [115, 115, 115, 115, 217, 217, 255, 255, 255, 255, 552, 552, 773, 773, 773, 773, 796, 796, 796, 796, 875, 875, 959, 959]}}, "density_of_states": {"bin_width_cm-1": 50, "percent_of_modes": [0, 0, 0, 1, 2, 6, 9, 9, 6, 3, 5, 6, 1, 0, 2, 29, 4, 12, 3, 1]}, "mean_frequency_cm-1": 602, "mean_frequency_by_element_cm-1": {"Si": 469, "C": 736}, "debye_temperature_of_the_mean_frequency_K": 1156, "widest_gap_cm-1": 109, "branch_groups": [{"branches": 12, "range_cm-1": [0, 633], "kinetic_energy_percent": {"Si": 84, "C": 16}}, {"branches": 8, "range_cm-1": [742, 820], "kinetic_energy_percent": {"C": 82, "Si": 18}}, {"branches": 4, "range_cm-1": [838, 978], "kinetic_energy_percent": {"C": 87, "Si": 13}}], "zero_point_energy_meV_per_atom": 112.0, "vibrational_free_energy_meV_per_atom": {"50 K": 112, "100 K": 112, "200 K": 110, "298 K": 104, "600 K": 58, "1000 K": -51}, "vibrational_entropy_J_per_K_mol_atoms": {"50 K": 0.1, "100 K": 0.7, "200 K": 3.9, "298 K": 8.1, "600 K": 20.2, "1000 K": 31.6}, "isochoric_heat_capacity_J_per_K_mol_atoms": {"50 K": 0.2, "100 K": 2.1, "200 K": 8.0, "298 K": 13.2, "600 K": 20.7, "1000 K": 23.3}, "isochoric_specific_heat_at_298_K_J_per_g_K": 0.66, "mean_on_site_force_constant_N_per_m": {"Si": 420, "C": 406}, "rms_displacement_along_one_axis_at_298_K_Å": {"Si": 0.049, "C": 0.054}, "rms_displacement_along_one_axis_at_0_K_Å": {"Si": 0.039, "C": 0.047}, "rms_displacement_by_axis_at_298_K_Å": {"Si": {"c": 0.05, "perpendicular to c": 0.049}, "C": {"c": 0.054, "perpendicular to c": 0.054}}}, "measured": ["Measured: Debye temperature 1297 K (4H).", "Measured: Debye temperature 1300 K (4H, 300 K).", "Measured: heat capacity 27.6 J/(mol K) (4H, 298 K).", "Measured: heat capacity 27.6 J/(mol K), or 13.8 J/(K·mol of atoms) (4H, 298 K).", "Measured on SiC (3-layer polytype, F-43m): highest zone-centre phonon 795 cm⁻¹ (Raman).", "Measured on SiC (phase not stated): standard entropy 16.61 J/(mol K) (298.15 K).", "Measured on SiC (α, P63mc): standard entropy 16.6 J/(mol K) (298 K).", "Measured on SiC (phase not stated): standard entropy 17 J/(mol K) (298 K).", "Measured on SiC (zincblende, F-43m): zone-centre LO phonon 962 cm⁻¹ (298 K).", "Measured on SiC (cubic, F-43m): zone-centre LO phonon 972 cm⁻¹.", "Measured on SiC (β, F-43m): zone-centre LO phonon 970 cm⁻¹."], "ground_state": {"method": "r²SCAN", "program": "our DFT code", "energy_above_hull_meV_per_atom": 0, "magnetic_order": "none"}, "notes_on_the_results": {"notes": ["The zone's boundary is listed only where a wave doubles the cell. The softest mode there has 71% of its kinetic energy on Si and 29% on C, and moves the atoms mostly perpendicular to c.", "The remaining notes are on the crystal's structure and ground state.", "Another structure of this formula is level with the crystal within the error of its estimate. The estimate rests on a stored DFT result in VASP's r²SCAN, shifted by a fit to the scale of our DFT code's r²SCAN. Only the shift depends on a structure that a learned potential relaxed."]}, "run_times": {"this_property": ["Our DFT code, r²SCAN single point, 9 runs (8 atoms, 432 k-points): 7 to 26 s each on 4 vCPUs, summing to 2.7 min.", "Our DFT code, r²SCAN single point, 38 runs: from 5 s (16 atoms, 216 k-points) to 44 s (48 atoms, 72 k-points) on 16 vCPUs, summing to 11 min.", "Our DFT code, r²SCAN DFPT permittivity and Born charges with their ground state (8 atoms, 192 k-points, 256-point k-mesh for the field's response in a reduced basis): 39 s on 4 vCPUs (AMD EPYC).", "phonopy, phonon spectrum and thermal properties from given force constants (8 atoms): 2 s on 4 vCPUs (Intel Xeon).", "phonopy, phonon density of states from given force constants (8 atoms): 1 s on 4 vCPUs (Intel Xeon).", "phonopy, phonon dispersion from given force constants (8 atoms): 1 s on 4 vCPUs (Intel Xeon).", "Together these used 3.1 vCPU-hours."]}}